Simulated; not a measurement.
{"formula": "Pd2Au13", "space_group": "P-1", "property": "relaxed structure and formation energy", "method": {"name": "r²SCAN", "program": "dft", "known_error": "On alloys and other crystals with few anions or none in our tests, it missed measured formation enthalpies by 0.05 eV per atom and volumes by 1.5% on average. Its competing phases and elements may have used any of our builds. Put on one zero, their energies agreed within 0.13 meV per atom in nine of ten, but about one magnetic run in fifty ended in another state."}, "notes": ["A learned potential took the relaxation's first steps, and DFT finished it. No distortion of lower symmetry was looked for, except any that an order of spins or orbitals brings, so the crystal may be unstable against one.", "The values with spin–orbit coupling rest on a further run, with no atom moved. All the others leave it out.", "The hull is built from a list of measured and predicted phases of these elements, in the same method. Most of those were relaxed by a learned potential and then loosely by DFT, which in a few left the potential's cell as it was.", "In our tests the cohesive energies of 22 transition metals missed by 0.4 eV per atom on average, and a compound carries its elements' errors in proportion.", "The states at the Fermi level are averaged over about 0.1 eV.", "A label such as Au1 counts that element's sites, in the structure's order.", "The formation energy is relative to fcc Pd (ferromagnetic in r²SCAN, unlike the real metal; the moments lower that metal by about 10 meV per Pd atom) and fcc Au.", "Our list of phases has no other structure of this formula, so none was compared."], "values": {"formation_energy_eV_per_atom": -0.049, "energy_above_hull_meV_per_atom": 3, "cohesive_energy_eV_per_atom": 3.56, "band_gap_eV": 0.0, "states_at_fermi_level_per_eV_per_atom": 0.28, "unenhanced_sommerfeld_coefficient_mJ_per_K2_per_mol_of_atoms": 0.67, "density_g_per_cm3": 17.9, "volume_Å3_per_atom": 17.15, "magnetic_order": "none", "formation_energy_with_spin_orbit_eV_per_atom": -0.051, "band_gap_with_spin_orbit_eV": 0.0, "states_at_fermi_level_with_spin_orbit_per_eV_per_atom": 0.3, "dimensions_of_bonding": 3, "is_polar": false, "nearest_neighbours_Å": {"Au–Au": 2.86, "Pd–Au": 2.86}, "neighbours": {"Pd": "11 Au at 2.86 to 2.90 Å and 1 Pd at 2.91 Å [cuboctahedron]", "Au1, Au4 and Au7": "10 Au at 2.86 to 2.93 Å and 2 Pd at 2.88 to 2.90 Å [cuboctahedron]", "Au2": "2 Pd at 2.86 Å and 10 Au at 2.86 to 2.95 Å [cuboctahedron]", "Au3": "1 Pd at 2.88 Å and 11 Au at 2.88 to 2.95 Å [cuboctahedron]", "Au5": "12 Au at 2.89 to 2.94 Å [cuboctahedron]", "Au6": "9 Au at 2.86 to 2.93 Å and 3 Pd (1 at 2.86, 1 at 2.87 and 1 at 2.89 Å) [cuboctahedron]"}, "lowest_mixture_of_other_formulas": [{"formula": "PdAu8", "space_group": "I4/mmm", "share_of_atoms": 0.6, "formation_energy_eV_per_atom": -0.044, "structure_is_from": "OQMD"}, {"formula": "PdAu5", "space_group": "Cmmm", "share_of_atoms": 0.4, "formation_energy_eV_per_atom": -0.064, "structure_is_from": "Alexandria"}], "energy_above_that_mixture_meV_per_atom": 3}, "structure": {"cell": {"a": 4.995, "b": 7.101, "c": 7.674, "alpha": 72.05, "beta": 83.82, "gamma": 90.15}, "sites": [["Pd", "2i", 0.0678, 0.1339, 0.6004], ["Au", "1a", 0, 0, 0], ["Au", "2i", 0.1324, 0.2611, 0.2065], ["Au", "2i", 0.1991, 0.3981, 0.7998], ["Au", "2i", 0.2642, 0.5319, 0.4011], ["Au", "2i", 0.3329, 0.6659, 0.9987], ["Au", "2i", 0.396, 0.8032, 0.5964], ["Au", "2i", 0.4656, 0.9318, 0.2021]], "relaxed_in": "r²SCAN", "before_relaxation": {"source": "a calculated one from the Alexandria database", "space_group": "P-1", "cell": {"a": 5.041, "b": 7.17, "c": 7.742, "alpha": 72.26, "beta": 83.58, "gamma": 89.83}, "sites": [["Pd", "2i", 0.0673, 0.134, 0.6002], ["Au", "1a", 0, 0, 0], ["Au", "2i", 0.1324, 0.2611, 0.2062], ["Au", "2i", 0.1988, 0.3985, 0.7999], ["Au", "2i", 0.2644, 0.5318, 0.401], ["Au", "2i", 0.3335, 0.6661, 0.9987], ["Au", "2i", 0.3961, 0.8032, 0.5964], ["Au", "2i", 0.4662, 0.9319, 0.202]]}}, "notes_on_the_results": {"notes": ["The relaxed crystal is itself among the listed phases, one from Alexandria.", "No lower state came from starting with parallel or opposed spins."]}, "run_times": {"relaxation_and_ground_state": ["The learned potential PET-MAD, first guess at the structure, which DFT may not use (15 atoms): 21 s on 4 vCPUs (AMD EPYC).", "r²SCAN single point, 11 runs: from 9 s (15 atoms, 128 k-points, light settings) to 99 s (30 atoms, 64 k-points, spin-polarised, light settings) on 16 vCPUs, summing to 8.3 min.", "r²SCAN relaxation, 2 runs (15 atoms): 66 s (360 k-points, 4 steps) and 1.9 min (160 k-points, 7 steps) on 16 vCPUs (Intel Xeon).", "r²SCAN single point with band energies (15 atoms, 192 k-points, bands at 490 k-points): 65 s on 16 vCPUs (Intel Xeon).", "r²SCAN single point with density of states (15 atoms, 72 k-points, 576-point k-mesh for the density of states): 29 s on 16 vCPUs (Intel Xeon).", "r²SCAN+SOC single point with density of states (15 atoms, 72 k-points, 576-point k-mesh for the density of states): 3.0 min on 16 vCPUs (Intel Xeon).", "Together these used 4.3 vCPU-hours."]}}